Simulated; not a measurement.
{"formula": "Sr3Ni7B2", "space_group": "R-3m", "property": "Bader charges", "method": {"name": "r²SCAN, with Bader's analysis of the density", "program": "our DFT code", "known_error": "In our tests on over 100 crystals, our DFT code's and VASP's mean charges of an element differed by 0.01 e in the median, and by about 0.3 e at most, in perchlorates, where our DFT code's match a calculation with all the electrons."}, "notes": ["Sites are numbered by element in the order of the structure's list, and are given only where an element's atoms differ by 0.05 e or more.", "A Bader charge is not an oxidation state: in a salt it's usually smaller, and in an alloy it also counts how the atoms share the space.", "Our own script averages the atoms' charges, and gives any maximum of the density on a bond between two like atoms of a non-metal or metalloid to those atoms.", "Electrons between the atoms, as in an electride, count as an atom's unless the density has a maximum there."], "structure": {"cell": {"a": 5.268, "c": 21.588}, "sites": [["Sr", "3a", 0, 0, 0], ["Sr", "6c", 0, 0, 0.1458], ["Ni", "3b", 0, 0, 0.5], ["Ni", "18h", 0.1596, 0.8404, 0.3954], ["B", "6c", 0, 0, 0.3288]], "relaxed_in": "r²SCAN", "starting_structure": "a calculated one, made by putting other elements into a structure from the Materials Project or the Crystallography Open Database and relaxing it with the learned potential PET-OMat"}, "values": {"mean_charges_e": {"Sr": 1.21, "Ni": -0.42, "B": -0.35}, "charges_of_unlike_sites_e": {"Sr1": 1.26, "Sr2": 1.18, "Ni1": -0.65, "Ni2": -0.38}, "mean_basin_volumes_Å3": {"Sr": 16.6, "Ni": 15.2, "B": 8.4}}, "ground_state": {"method": "r²SCAN", "program": "our DFT code", "energy_above_hull_meV_per_atom": 51, "magnetic_order": "none"}, "run_times": {"this_property": ["Our DFT code, r²SCAN single point with Bader charges (12 atoms, 675 k-points): 42 s on 4 vCPUs (AMD EPYC)."]}}